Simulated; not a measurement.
{"formula": "FrLiPbS2", "space_group": "C2/m", "property": "electric field gradients and quadrupole couplings", "method": {"name": "r²SCAN+rVV10", "program": "dft", "known_error": "In our tests on 74 crystals, 83 quadrupole couplings of various elements lay typically 10% from the measured ones, and within 25% four times in five, though small ones can be far off."}, "notes": ["The gradients are for atoms at rest. Vzz is the tensor's principal value of largest size. A coupling is the size of eQVzz/h, for the isotope's tabulated quadrupole moment Q (Stone, IAEA, INDC(NDS)-0833, 2021). A site's number counts its element's sites in the structure's order.", "Spin–orbit coupling is left out, which can move the gradients at and beside Pb. In our tests it moved some heavy elements' by next to nothing, and Bi's in Bi₂Se₃ by over half.", "We haven't compared a gradient at Fr and Pb with measurement, so the known error doesn't cover it.", "The remaining notes are on the crystal's structure and ground state.", "Nearly all the compounds of Fr from which the hull is built are copies of like elements' compounds, so a missing competing phase is likelier than usual.", "The gap in r²SCAN+rVV10 is typically 20 to 30% too narrow, by our tests.", "With spin–orbit coupling a gap in r²SCAN+rVV10 is usually too narrow, so it needn't be nearer the real one than the gap without."], "caution": "Some of these results are doubtful; see the notes after them.", "values": {"sites": {"Fr": {"Vzz_1e21_V_per_m2": -20.5, "asymmetry": 0.35}, "Li": {"Vzz_1e21_V_per_m2": -0.056, "asymmetry": 0.89, "Vzz_axis": "along b", "isotope": "7Li", "quadrupole_coupling_size_MHz": 0.054, "highest_NQR_line_MHz": 0.031}, "Pb": {"Vzz_1e21_V_per_m2": -31.4, "asymmetry": 0.25}, "S1": {"Vzz_1e21_V_per_m2": -6.74, "asymmetry": 0.66, "isotope": "33S", "quadrupole_coupling_size_MHz": 11.3, "highest_NQR_line_MHz": 6.05}, "S2": {"Vzz_1e21_V_per_m2": 7.9, "asymmetry": 0.14, "isotope": "33S", "quadrupole_coupling_size_MHz": 13.3, "highest_NQR_line_MHz": 6.65}}}, "structure": {"cell": {"a": 15.049, "b": 4.292, "c": 9.655, "beta": 91.63}, "sites": [["Fr", "4i", 0.1572, 0, 0.1754], ["Li", "4i", 0.1965, 0, 0.5622], ["Pb", "4i", 0.4418, 0, 0.2934], ["S", "4i", 0.1554, 0, 0.808], ["S", "4i", 0.3592, 0, 0.5274]], "relaxed_in": "r²SCAN+rVV10", "starting_structure": "a guess, made by putting other elements into another crystal's structure, with its cell estimated from like compounds, by learned potentials and a fit to DFT's volumes"}, "ground_state": {"method": "r²SCAN+rVV10", "program": "dft", "energy_above_hull_meV_per_atom": 7, "magnetic_order": "none"}, "notes_on_the_results": {"notes": ["Where the asymmetry is near 1, Vzz's sign and axis say little."]}, "run_times": {"this_property": ["r²SCAN+rVV10 single point with electric field gradients (10 atoms, 120 k-points): 25 s on 4 vCPUs (AMD EPYC)."]}}